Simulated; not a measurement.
{"formula": "Sr2Cu(HSeO3)2(SeO3)2", "space_group": "P-1", "property": "electronic permittivity and Born charges", "method": {"name": "HSE06 perturbation theory, with the ions held, on the structure from r²SCAN, in its magnetic order", "program": "dft", "known_error": "In our tests of HSE06 on 15 magnetic insulators, beside four in which it gave no value or didn't finish, the electronic permittivity was typically 6% from the measured one, and no crystal's mean error was much over 10%, except in two compounds of Eu, whose values were 20 and 51% too high, but no tested crystal was molecular or hydrogen-bonded."}, "notes": ["The indices and the reflectance, at normal incidence, hold well below the gap and above the vibrations, and the polarisability is by Clausius and Mossotti's relation. A single permittivity is a mean over directions, and the single index and the reflectance follow from the mean electronic permittivity. The principal indices are listed lowest first, and the birefringence is their spread.", "Tensors have x along a and y in the plane of a and b, and a Born tensor is that of the atom at its site's listed position, with a row for each direction of the field. An element's sites are numbered in the structure's order.", "The structure's stability wasn't tested in HSE06.", "The remaining notes are on the crystal's structure and ground state.", "r²SCAN can choose the wrong magnetic order, or give one to a crystal that really has none."], "caution": "The crystal's structure or ground state is in some doubt; see the notes after the results.", "structure": {"cell": {"a": 5.269, "b": 6.997, "c": 9.157, "alpha": 66.76, "beta": 75.6, "gamma": 80.44}, "sites": [["Sr", "2i", 0.1692, 0.1913, 0.5586], ["Cu", "1a", 0, 0, 0], ["H", "2i", 0.3691, 0.5966, 0.2423], ["Se", "2i", 0.1959, 0.5458, 0.778], ["Se", "2i", 0.3997, 0.0352, 0.185], ["O", "2i", 0.1277, 0.5301, 0.6147], ["O", "2i", 0.1323, 0.7952, 0.7549], ["O", "2i", 0.2034, 0.8689, 0.1708], ["O", "2i", 0.3058, 0.1117, 0.8374], ["O", "2i", 0.3361, 0.9625, 0.3877], ["O", "2i", 0.4459, 0.4514, 0.2787]], "relaxed_in": "r²SCAN", "starting_structure": "a calculated one from the Materials Project"}, "values": {"electronic_permittivity": 3.03, "refractive_index": 1.74, "principal_refractive_indices": [1.652, 1.759, 1.81], "birefringence": 0.158, "reflectance_below_the_gap": 0.073, "electronic_polarisability_Å3_per_formula_unit": 28.9, "electronic_permittivity_tensor": [[3.26, -0.07, 0.05], [-0.07, 2.95, 0.17], [0.05, 0.17, 2.89]], "born_charges_e": [{"site": "Sr", "mean": 2.61, "tensor": [[2.54, 0, -0.04], [0, 2.59, -0.12], [0.13, 0.13, 2.71]]}, {"site": "Cu", "mean": 2.07, "tensor": [[2.95, -0.03, 0.04], [0.01, 0.94, 0.37], [-0.03, -0.05, 2.32]]}, {"site": "H", "mean": 0.6, "tensor": [[0.45, -0.38, 0.14], [-0.24, 0.98, -0.26], [0.07, -0.21, 0.36]]}, {"site": "Se1", "mean": 2.57, "tensor": [[2.56, -0.17, 0.47], [-0.03, 3.35, 0.3], [0.27, 0.36, 1.8]]}, {"site": "Se2", "mean": 2.66, "tensor": [[3.49, -0.11, -0.01], [-0.18, 2.1, 0.83], [-0.05, 0.99, 2.38]]}, {"site": "O1", "mean": -1.59, "tensor": [[-1.42, -0.22, -0.85], [-0.29, -1.62, -0.62], [-0.48, -0.16, -1.74]]}, {"site": "O2", "mean": -1.58, "tensor": [[-1.1, 0.29, -0.06], [0.07, -2.69, 0.38], [0.04, -0.26, -0.96]]}, {"site": "O3", "mean": -1.68, "tensor": [[-2.3, -0.65, -0.28], [-0.22, -1.45, 0.02], [-0.46, -0.3, -1.3]]}, {"site": "O4", "mean": -1.71, "tensor": [[-2.36, 0.92, 0.24], [0.42, -1.46, -0.08], [0.49, -0.38, -1.32]]}, {"site": "O5", "mean": -1.54, "tensor": [[-1.31, 0.05, -0.03], [0.06, -1.07, -0.7], [-0.04, -0.26, -2.24]]}, {"site": "O6", "mean": -1.36, "tensor": [[-2.04, 0.28, 0.4], [0.42, -1.19, 0.05], [0.04, 0.12, -0.85]]}]}, "ground_state": {"method": "r²SCAN", "program": "dft", "energy_above_hull_meV_per_atom": 0, "magnetic_order": "antiferromagnetic"}, "notes_on_the_results": {"notes": ["The remaining notes are on the crystal's structure and ground state.", "Learned potentials relaxed some other structures of this formula and put them higher, and DFT didn't calculate them, so one may still be lower.", "Without a U, the gap in r²SCAN of a compound with moments on an open d shell can be several times too narrow."]}, "run_times": {"this_property": ["HSE06 single point (42 atoms, 12 k-points, spin-polarised): 64 s on 16 vCPUs (AMD EPYC).", "HSE06 DFPT permittivity and Born charges with their ground state (42 atoms, 12 k-points, further k-points of its own for the field's response, spin-polarised): 14 min on 32 vCPUs (AMD EPYC).", "Together these used 7.9 vCPU-hours."]}}